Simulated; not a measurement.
{"formula": "C14H4N4F6", "space_group": "P-1", "property": "orbital make-up of the electronic states", "method": {"name": "r²SCAN+rVV10, with Löwdin's projections of the states", "program": "our DFT code", "known_error": "In our tests on 61 crystals, our DFT code and VASP agreed within 0.05 eV on a centre and 1 point on a share nine times in ten, but another choice of orbitals often changes a share by 10 to 60% of itself, and typically moves a centre by 0.1 eV, or by 0.3 for an early metal's d and 0.7 for a metal's p."}, "notes": ["Our DFT code projects the states on free atoms' orbitals, made orthogonal by Löwdin's method, and our own script averages over energy, so counts and shares are approximate.", "A shell's centre is the mean energy of the middle 80% of its filled states, over all its element's atoms, and its marks are the means around their 10% and 90% points. Its count includes its share of the bonds, so a formally empty shell has one too.", "What a shell has below the lowest energy that is counted, as in the 2s bands of N, O and F, is left out, so its count can be short.", "Energies are from the valence-band top, and states are counted down to −12 eV. A shell may have gaps between its marks, so its centre is a mean and needn't be a level. Weight in a distant band can pull a mark far out, and the centre too.", "The shares of the highest filled and the lowest empty state are means over any states that are degenerate with them. Those within 0.3 eV can differ, since a flatter band nearby can outweigh that state.", "The rest of the states lies in shells that aren't named, such as most elements' outer s, or in no orbital, as between the atoms.", "The remaining notes are on the crystal's structure and ground state.", "In a crystal of molecules, the gap in r²SCAN+rVV10 was typically 35 to 45% narrower than by G₀W₀ in our tests."], "structure": {"cell": {"a": 4.58, "b": 8.364, "c": 8.471, "alpha": 105.83, "beta": 103.53, "gamma": 99.4}, "sites": [["C", "2i", 0.0067, 0.2089, 0.4612], ["C", "2i", 0.0465, 0.0425, 0.4462], ["C", "2i", 0.1358, 0.7121, 0.4146], ["C", "2i", 0.1848, 0.9643, 0.3231], ["C", "2i", 0.2301, 0.7963, 0.3115], ["C", "2i", 0.2243, 0.2032, 0.2463], ["C", "2i", 0.3252, 0.3037, 0.1351], ["H", "2i", 0.1627, 0.5835, 0.4047], ["H", "2i", 0.3387, 0.7381, 0.2174], ["N", "2i", 0.1013, 0.2902, 0.3592], ["N", "2i", 0.2737, 0.0473, 0.2204], ["F", "2i", 0.0922, 0.3628, 0.0609], ["F", "2i", 0.4224, 0.2114, 0.012], ["F", "2i", 0.4428, 0.5573, 0.7678]], "relaxed_in": "r²SCAN+rVV10", "starting_structure": "a measured one from the Crystallography Open Database"}, "values": {"filled_shells": {"C 2p": {"electrons_per_atom": 2.4, "centre_eV": -5.19, "lower_mark_eV": -9.7, "upper_mark_eV": -1.0}, "H 1s": {"electrons_per_atom": 0.7, "centre_eV": -5.39, "lower_mark_eV": -9.4, "upper_mark_eV": -3.1}, "N 2p": {"electrons_per_atom": 3.5, "centre_eV": -3.35, "lower_mark_eV": -8.7, "upper_mark_eV": -0.4}, "F 2p": {"electrons_per_atom": 5.2, "centre_eV": -5.49, "lower_mark_eV": -9.1, "upper_mark_eV": -3.6}}, "shares_within_0.3_eV_of_the_valence_band_top_percent": {"N 2p": 67, "C 2p": 21, "H 1s": 2, "F 2p": 1, "the rest": 10}, "shares_within_0.3_eV_of_the_conduction_band_bottom_percent": {"C 2p": 58, "N 2p": 40, "the rest": 2}, "shares_of_the_highest_filled_state_percent": {"N 2p": 65, "C 2p": 23, "H 1s": 2, "the rest": 10}, "shares_of_the_lowest_empty_state_percent": {"C 2p": 57, "N 2p": 41, "the rest": 2}}, "ground_state": {"method": "r²SCAN+rVV10", "program": "our DFT code", "energy_above_hull_meV_per_atom": 226, "magnetic_order": "none"}, "run_times": {"this_property": ["Our DFT code, r²SCAN+rVV10 single point with density of states (28 atoms, 96 k-points, 637-point k-mesh for the density of states): 57 s on 16 vCPUs (AMD EPYC)."]}}